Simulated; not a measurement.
{"formula": "CoSb2O6", "space_group": "P4_2/mnm", "property": "pair of antisites", "of": {"defect": "Co and Sb on each other's sites", "charge": 0}, "method": {"name": "r²SCAN+U (U = 2.3 eV on Co) supercell, relaxed in a fixed cell", "program": "dft", "known_error": "It wasn't checked against measurement; in our tests larger cells changed it by up to 0.52 eV, and may change it by more where the two atoms aren't neighbours or leave their sites."}, "notes": ["Two nearby atoms of unlike elements, from among Co and Sb, were exchanged in an antiferromagnetic supercell of 108 atoms that repeats every 10.4 Å, and all atoms were relaxed in the fixed cell.", "Only the neutral defect was calculated, though in a crystal with a gap a charged one may cost less.", "The values leave out spin–orbit coupling.", "The remaining notes are on the crystal's structure and ground state.", "In our tests on oxides, the gap in r²SCAN with a U missed measured ones by 0.5 eV on average, and was about as often too wide as too narrow.", "r²SCAN+U can choose the wrong magnetic order, or give one to a crystal that really has none."], "caution": "Some of these results are doubtful; see the notes after them.", "structure": {"cell": {"a": 4.671, "c": 9.327}, "sites": [["Co", "2a", 0, 0, 0], ["Sb", "4e", 0, 0, 0.3322], ["O", "4f", 0.3105, 0.3105, 0], ["O", "8j", 0.3011, 0.3011, 0.3266]], "relaxed_in": "r²SCAN+U (U = 2.3 eV on Co)", "starting_structure": "a measured one from the Crystallography Open Database"}, "values": {"energy_to_exchange_two_nearby_atoms_eV": 2.25}, "ground_state": {"method": "r²SCAN+U", "program": "dft", "energy_above_hull_meV_per_atom": 0, "magnetic_order": "antiferromagnetic"}, "notes_on_the_results": {"notes": ["The pair is Co–Sb (3.10 Å), whose exchange takes 2.25 eV.", "The mean distance to the atoms that were nearest to each site goes from 2.07 to 1.99 Å with Sb on Co's site (6 O) and from 1.99 to 2.08 Å with Co on Sb's site (6 O).", "The exchanged atoms' moments: Co +2.6 μB, against +2.6 on its own site. Each is counted in a sphere whose size follows the atom's shortest bond, so part of a change can come from that. The crystal's gap in r²SCAN+U is 1.18 eV, and the swap leaves 5.0 electrons in it, about 0.6 eV above the valence band (from 0.3 to 0.9 eV in this cell). Further filled levels lie up to about 0.3 eV above the valence band.", "With a U, electrons can settle in several states. Those beside the swap weren't fully searched, and no start moved an electron between atoms, so a lower state may have been missed.", "A learned potential (PET-OMat) gave DFT its first guess, and found no other low minimum by pushing the atoms around this pair, leaving aside any in which it goes back."]}, "run_times": {"this_property": ["The learned potential PET-OMat, relaxations of a supercell with an antisite pair (108 atoms, 1 defect position): 77 s on 16 vCPUs (AMD EPYC).", "r²SCAN+U relaxation in a fixed cell, 2 runs (108 atoms, 8 k-points, spin-polarised): 2.2 min (5 steps) and 3.1 min (6 steps) on 16 vCPUs (AMD EPYC).", "r²SCAN+U single point, 3 runs (spin-polarised): from 31 s (36 atoms, 36 k-points) to 1.9 min (108 atoms, 8 k-points) on 16 vCPUs (AMD EPYC), summing to 4.3 min.", "r²SCAN+U single point (36 atoms, 24 k-points, spin-polarised): 77 s on 4 vCPUs (AMD EPYC).", "Together these used 3.0 vCPU-hours.", "Its runs, timed or not, include those on the perfect crystal."]}}